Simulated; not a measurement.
{"material": "amorphous Al₇₄Na₂₁Si₅ oxide", "family": "silicate glasses and oxynitrides", "design": {"base": "Al", "second": "Si", "second_percent": 5, "third": "Na", "third_percent": 21, "fourth": null, "fourth_percent": 0, "nitrogen": 0}, "nominal_atomic_percent": {"Al": 31.97, "Na": 9.07, "O": 56.8, "Si": 2.16}, "method": "One cell of this glass, which learned potentials quenched from the melt and DFT then relaxed. One cell's values scatter about the glass's. Springs kept the hot anions from pairing. So fast a quench leaves more disorder than a real glass has, and the composition may really crystallise or unmix. VASP then calculated the cells in r²SCAN+rVV10 at one k-point, without spin. A cell counts as relaxed if no force is over 0.15 eV/Å. A learned potential proposes how the ions follow a strain or a field, and directions in which it slides are pinned. That can leave one cell's modulus a fifth too high. The moduli are Voigt's averages, an upper bound. Neighbours are counted within 1.32 times the cation's usual distance to its three nearest anions, and their means are over the cations. The mean bond length averages each kind of bond's median. The formation energy is from the elements' crystals and molecules, whose runs had their own cutoff and k-meshes, with no correction. The electrons' responses are plain r²SCAN's. The spectrum is of independent electrons on a finer mesh, with the empty bands raised by HSE06's shift. Tauc's line is fitted where α is 30,000 to 200,000 per cm, and no gap is given where it ends well below the cells' lowest transitions. The index is at 633 nm, from ε∞ in a finite field, with that spectrum's dispersion.", "check_against_measurements": {"summary": "Against measurements on dense films and bulk glasses of oxides and oxynitrides, this method's mean error, and its root-mean-square error in a change, were: density 1% low and 5% (45 cases); Young's modulus 18% low and 21% (29 cases); index 1% high and 3% (34 cases); dielectric constant κ 3% low and 37% (76 cases); Tauc gap 13% low and 23% (31 cases, and 1 with no value). Over amorphous materials of all sorts, they were 1% high and 2% for 50 bond lengths, and 1% high and 13% for 53 coordination numbers. No formation energy or thermal conductivity was compared.", "properties": {"density": {"bar": "met", "least_change_taken_as_resolved": "12%"}, "Young's modulus": {"bar": "missed, with an error in a change of 21% (23% among films), against a bar of 11% and 64% for predicting no change", "least_change_taken_as_resolved": "26%"}, "refractive index": {"bar": "missed, with an error in a change of 4.1% among films, against a bar of 3.5% and 19% for predicting no change", "least_change_taken_as_resolved": "7%"}, "dielectric constant κ": {"bar": "missed, with an error in a change of 37% (45% among films), against a bar of 15% and 90% for predicting no change", "least_change_taken_as_resolved": "57%"}, "Tauc gap": {"bar": "missed, with an error in a change of 23%, against a bar of 9% and 39% for predicting no change", "least_change_taken_as_resolved": "26%"}, "mean bond length": {"bar": "missed, with an error in a change of 2.7% among films, against a bar of 2% and 22% for predicting no change", "least_change_taken_as_resolved": "4%"}, "mean coordination number": {"bar": "missed, with an error in a change of 13% (15% among films), against a bar of 10% and 69% for predicting no change", "least_change_taken_as_resolved": "17%"}}}, "atoms_in_the_cell": {"Al": 31, "Na": 9, "O": 57, "Si": 3}, "density_g_per_cm3": 2.766, "youngs_modulus_gpa": 95.217, "mean_coordination": 4.465, "mean_bond_length_angstrom": 1.934, "formation_energy_ev_per_atom": -3.041, "bulk_modulus_gpa": 65.408, "shear_modulus_gpa": 37.863, "failures": [], "structure_from_the_learned_potential": {"cubic_cell_side_angstrom": 10.707, "positions_angstrom": {"Al": [[9.13, 0.392, 3.339], [5.597, 10.648, 7.369], [6.805, 10.455, 1.625], [7.182, 9.282, 4.58], [1.077, 7.185, 7.473], [6.03, 1.213, 5.107], [6.0, 7.593, 2.829], [4.248, 2.969, 7.139], [5.573, 2.632, 2.114], [8.782, 5.545, 6.109], [6.418, 6.674, 6.127], [6.996, 3.497, 7.405], [2.361, 6.307, 10.286], [3.166, 7.752, 3.551], [7.988, 2.771, 4.289], [3.469, 5.503, 5.686], [9.877, 10.111, 0.801], [3.831, 8.303, 6.411], [10.386, 10.076, 8.813], [0.551, 2.749, 4.389], [8.875, 8.268, 7.615], [1.847, 0.424, 9.711], [7.311, 9.86, 9.533], [10.291, 9.414, 5.622], [0.267, 7.568, 2.031], [10.493, 7.088, 10.16], [7.187, 4.678, 1.942], [9.595, 4.563, 8.879], [1.045, 4.193, 7.191], [3.578, 8.73, 8.948], [1.423, 10.141, 3.325]], "Na": [[4.093, 9.512, 1.075], [0.879, 6.381, 4.705], [9.65, 1.637, 7.139], [4.709, 1.449, 10.093], [7.543, 2.153, 10.339], [2.561, 4.588, 2.385], [7.623, 7.318, 0.094], [2.118, 0.894, 6.289], [5.096, 4.936, 9.991]], "O": [[8.902, 4.642, 4.574], [2.096, 2.046, 4.06], [5.497, 3.396, 8.278], [9.857, 8.251, 0.823], [8.971, 10.48, 9.853], [10.071, 6.55, 3.118], [4.8, 1.464, 3.906], [9.256, 5.866, 9.939], [10.312, 8.229, 8.739], [0.558, 2.959, 6.108], [6.44, 7.583, 4.617], [4.125, 3.95, 5.755], [0.522, 3.755, 8.995], [8.388, 3.371, 8.476], [6.872, 6.366, 2.009], [0.85, 10.357, 4.964], [8.932, 9.597, 4.45], [2.476, 8.267, 7.578], [4.654, 6.691, 6.426], [3.344, 10.252, 9.721], [2.873, 0.134, 2.592], [10.075, 5.179, 7.227], [8.188, 7.217, 6.363], [9.461, 9.928, 7.134], [4.678, 1.295, 6.647], [1.913, 5.673, 6.632], [7.174, 2.482, 5.927], [6.193, 3.782, 0.818], [4.769, 9.139, 7.655], [0.027, 7.788, 6.176], [1.12, 6.643, 0.793], [0.918, 0.474, 8.207], [2.985, 6.111, 4.135], [8.93, 4.382, 1.945], [2.262, 2.023, 10.274], [8.491, 0.205, 1.656], [6.72, 3.522, 3.261], [3.782, 2.753, 2.096], [2.776, 4.596, 10.362], [3.456, 8.845, 4.867], [6.469, 0.47, 8.745], [6.553, 9.312, 2.933], [7.425, 1.039, 3.898], [7.104, 5.088, 6.59], [6.392, 10.274, 5.815], [1.129, 6.402, 9.054], [3.702, 7.337, 9.974], [0.632, 10.172, 10.491], [10.661, 10.503, 2.44], [9.666, 2.015, 4.026], [6.519, 9.372, 0.288], [2.662, 3.304, 7.971], [4.358, 7.687, 2.333], [0.508, 4.247, 3.434], [7.489, 8.393, 8.62], [1.545, 8.35, 2.97], [5.863, 1.134, 1.275]], "Si": [[9.786, 4.962, 3.152], [2.064, 3.403, 9.523], [3.357, 1.588, 3.161]]}}, "structure_relaxed_by_dft": {"cubic_cell_side_angstrom": 10.698, "positions_angstrom": {"Al": [[9.121, 0.4, 3.333], [5.595, 10.635, 7.365], [6.799, 10.452, 1.631], [7.181, 9.272, 4.583], [1.081, 7.18, 7.47], [6.025, 1.21, 5.103], [5.996, 7.598, 2.827], [4.238, 2.966, 7.131], [5.571, 2.648, 2.079], [8.774, 5.54, 6.108], [6.41, 6.667, 6.123], [6.986, 3.49, 7.403], [2.359, 6.297, 10.287], [3.162, 7.754, 3.546], [7.974, 2.773, 4.281], [3.461, 5.491, 5.679], [9.867, 10.101, 0.801], [3.832, 8.297, 6.402], [10.378, 10.066, 8.804], [0.549, 2.746, 4.387], [8.863, 8.256, 7.612], [1.853, 0.414, 9.701], [7.302, 9.841, 9.53], [10.284, 9.403, 5.618], [0.259, 7.569, 2.035], [10.483, 7.081, 10.153], [7.186, 4.68, 1.924], [9.585, 4.549, 8.879], [1.04, 4.184, 7.188], [3.59, 8.711, 8.941], [1.421, 10.137, 3.322]], "Na": [[4.108, 9.527, 1.071], [0.878, 6.372, 4.702], [9.634, 1.631, 7.131], [4.706, 1.467, 10.072], [7.545, 2.122, 10.325], [2.562, 4.582, 2.395], [7.61, 7.303, 0.09], [2.112, 0.908, 6.281], [5.097, 4.988, 9.95]], "O": [[8.882, 4.634, 4.571], [2.086, 2.039, 4.045], [5.484, 3.399, 8.272], [9.843, 8.245, 0.823], [8.96, 10.462, 9.844], [10.053, 6.55, 3.122], [4.783, 1.437, 3.922], [9.241, 5.861, 9.93], [10.301, 8.22, 8.731], [0.558, 2.946, 6.104], [6.428, 7.578, 4.615], [4.111, 3.933, 5.739], [0.521, 3.749, 8.994], [8.384, 3.347, 8.467], [6.872, 6.367, 2.013], [0.848, 10.353, 4.96], [8.929, 9.596, 4.445], [2.481, 8.258, 7.572], [4.647, 6.677, 6.422], [3.356, 10.239, 9.707], [2.866, 0.131, 2.575], [10.064, 5.163, 7.225], [8.179, 7.212, 6.357], [9.448, 9.916, 7.13], [4.669, 1.288, 6.657], [1.907, 5.664, 6.626], [7.158, 2.483, 5.917], [6.193, 3.792, 0.792], [4.776, 9.121, 7.647], [0.031, 7.78, 6.173], [1.114, 6.643, 0.801], [0.92, 0.472, 8.196], [2.981, 6.115, 4.134], [8.926, 4.373, 1.939], [2.264, 2.011, 10.269], [8.483, 0.212, 1.649], [6.713, 3.519, 3.24], [3.788, 2.756, 2.101], [2.775, 4.588, 10.363], [3.463, 8.849, 4.858], [6.469, 0.464, 8.742], [6.554, 9.308, 2.937], [7.416, 1.04, 3.89], [7.096, 5.084, 6.593], [6.395, 10.268, 5.814], [1.131, 6.4, 9.051], [3.709, 7.317, 9.963], [0.632, 10.159, 10.48], [10.651, 10.5, 2.436], [9.652, 2.023, 4.016], [6.516, 9.361, 0.299], [2.659, 3.303, 7.967], [4.355, 7.698, 2.328], [0.508, 4.25, 3.442], [7.478, 8.367, 8.624], [1.54, 8.346, 2.976], [5.856, 1.136, 1.268]], "Si": [[9.773, 4.96, 3.154], [2.063, 3.395, 9.522], [3.359, 1.581, 3.157]]}}, "run_times": ["melt and quench on the learned potential PET-MAD-S 1.6 (with VASP's single points, to correct its pressure), 6 runs (97 to 102 atoms): 4,589 to 6,753 s each on 4 vCPUs (AMD EPYC).", "r²SCAN+rVV10 relaxation in VASP, 6 runs (97 to 102 atoms): 401 to 822 s each on 16 vCPUs (AMD EPYC, Intel Xeon).", "r²SCAN response to a field in VASP, 4 runs (97 to 102 atoms): 652 to 1,059 s each on 16 vCPUs (AMD EPYC, Intel Xeon).", "r²SCAN+rVV10 force constants in VASP, 4 runs (97 to 102 atoms): 741 to 911 s each on 16 vCPUs (Intel Xeon).", "r²SCAN+rVV10 elastic constants in VASP, 6 runs (97 to 102 atoms): 1,279 to 2,469 s each on 16 vCPUs (AMD EPYC, Intel Xeon).", "HSE06 levels in VASP, 4 runs (97 to 102 atoms): 69 to 149 s each on 16 vCPUs (AMD EPYC, Intel Xeon).", "r²SCAN optical spectrum in VASP, 4 runs (97 to 102 atoms): 372 to 538 s each on 16 vCPUs (AMD EPYC, Intel Xeon)."]}